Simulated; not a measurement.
{"formula": "MgAgGa3", "space_group": "P2_1/m", "property": "electric field gradients and quadrupole couplings", "method": {"name": "r²SCAN", "program": "dft", "known_error": "In our tests on 74 crystals, 83 quadrupole couplings of various elements lay typically 10% from the measured ones, and within 25% four times in five, though small ones can be far off."}, "notes": ["The gradients are for atoms at rest. Vzz is the tensor's principal value of largest size. A coupling is the size of eQVzz/h, for the isotope's tabulated quadrupole moment Q (Stone, IAEA, INDC(NDS)-0833, 2021). A site's number counts its element's sites in the structure's order."], "caution": "Some of these results are doubtful; see the notes after them.", "structure": {"cell": {"a": 5.401, "b": 5.404, "c": 6.361, "beta": 103.76}, "sites": [["Mg", "2e", 0.1672, 0.25, 0.1681], ["Ag", "2e", 0.6249, 0.25, 1.0003], ["Ga", "2e", 0.9001, 0.25, 0.7065], ["Ga", "4f", 0.3219, 0.0093, 0.6329]], "relaxed_in": "r²SCAN", "starting_structure": "a calculated one from the Alexandria database"}, "values": {"sites": {"Mg": {"Vzz_1e21_V_per_m2": 0.74, "asymmetry": 0.56, "isotope": "25Mg", "quadrupole_coupling_size_MHz": 3.55, "highest_NQR_line_MHz": 1.01}, "Ag": {"Vzz_1e21_V_per_m2": -4.61, "asymmetry": 0.67}, "Ga1": {"Vzz_1e21_V_per_m2": 6.07, "asymmetry": 0.59, "Vzz_axis": "at 63° to its shortest bond (to Ga)", "isotope": "69Ga", "quadrupole_coupling_size_MHz": 25.1, "highest_NQR_line_MHz": 13.3}, "Ga2": {"Vzz_1e21_V_per_m2": 5.37, "asymmetry": 0.52, "Vzz_axis": "along a", "isotope": "69Ga", "quadrupole_coupling_size_MHz": 22.2, "highest_NQR_line_MHz": 11.6}}}, "ground_state": {"method": "r²SCAN", "program": "dft", "energy_above_hull_meV_per_atom": 53, "magnetic_order": "none"}, "notes_on_the_results": {"notes": ["By Löwdin's projections, Ga1's p orbital along the axis of Vzz holds 0.66 electrons, and the two across it 0.92 each on average; Ga2's p orbital along the axis of Vzz holds 0.67 electrons, and the two across it 0.82 each on average. These counts move charge from anions to cations, so they compare only between sites with like neighbours, and to about 0.03 electron. In our tests such counts followed large changes of a gradient, but not always those of about 10%.", "At Mg and Ag, a coarser mesh of k-points may change the gradient by up to a quarter, or by 0.04 × 10²¹ V/m² where it is small.", "The remaining notes are on the crystal's structure and ground state.", "The crystal's relaxation moved far from the starting structure."]}, "run_times": {"this_property": ["r²SCAN single point with electric field gradients, 2 runs (10 atoms): 20 s (1,008 k-points) and 39 s (2,178 k-points) on 16 vCPUs (AMD EPYC).", "r²SCAN single point (10 atoms, 480 k-points): 14 s on 16 vCPUs (AMD EPYC).", "Together these used 19 vCPU-minutes."]}}